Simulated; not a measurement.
{"formula": "BaMnSe3", "space_group": "C2/c", "property": "effective masses", "method": {"name": "r²SCAN+rVV10 without spin–orbit coupling or phonons, as the bare bands' conductivity masses, averaged over each edge's carriers at 300 K", "program": "The DFT code and BoltzTraP2 26.3.1", "known_error": "Our tests don't cover masses that fail their checks, or that are from a gap under 0.1 eV."}, "notes": ["Carrier masses, by BoltzTraP2 on the DFT code's bands in r²SCAN+rVV10 without spin–orbit coupling, whose gap is 0.06 eV. They are averaged over the carriers in all of a band edge's valleys at 300 K, with one relaxation time. The figures in these notes are only a guide, and aren't given as values.", "The remaining notes are on the crystal's structure and ground state.", "r²SCAN+rVV10 can choose the wrong magnetic order, or give one to a crystal that really has none."], "caution": "Some of these results are doubtful; see the notes after them.", "structure": {"cell": {"a": 6.94, "b": 11.936, "c": 6.115, "beta": 97.02}, "sites": [["Ba", "4e", 0, 0.3296, 0.25], ["Mn", "4a", 0, 0, 0], ["Se", "4e", 0, 0.8345, 0.25], ["Se", "8f", 0.2476, 0.0797, 0.2839]], "relaxed_in": "r²SCAN+rVV10", "starting_structure": "a calculated one from the Open Quantum Materials Database"}, "values": {"electron_mass_mₑ": null, "hole_mass_mₑ": null}, "ground_state": {"method": "r²SCAN+rVV10", "program": "dft", "energy_above_hull_meV_per_atom": 26, "magnetic_order": "antiferromagnetic"}, "notes_on_the_results": {"notes": ["Electrons: 0.66 mₑ at 9° from c, 1.09 at 9° from the normal to the bc plane and 1.91 along b, with a harmonic mean of 1.02. Their density-of-states mass, with all bands and valleys, is 2.02 mₑ. At the edge's own wavevector, the next band of its spin lies 0.13 eV higher. Among the states within 0.1 eV of the edge, that vertical distance falls to zero.", "Holes: 0.33 mₑ along b, 0.54 at 14° from [10−1] and 2.34 at 21° from [101], with a harmonic mean of 0.57. Their density-of-states mass, with all bands and valleys, is 0.99 mₑ. At the edge's own wavevector, the next band of its spin lies 0.14 eV lower. Among the states within 0.1 eV of the edge, that vertical distance falls to about 0.01 eV.", "The magnetic cell is twice as large as the crystal's primitive cell. That folds the bands, so the next band can be the same one, brought from another wavevector.", "With a gap under 0.1 eV the masses are unsure, since a slight error in the levels could close it, or change a light mass greatly.", "The remaining notes are on the crystal's structure and ground state.", "Calculated moments can open a gap as narrow as this crystal's in one that is really a metal, as r²SCAN's do in TaSe₂, though a real gap may also be wider."]}, "run_times": {"this_property": ["r²SCAN+rVV10 single point with band energies, 7 runs (20 atoms, 80 k-points, spin-polarised): from 27 s (bands at 1 k-point) to 2.1 min (bands at 320 k-points) on 16 vCPUs (AMD EPYC), summing to 10 min.", "BoltzTraP2, band interpolation and Boltzmann transport (20 atoms, 16 bands, 794 irreducible k-points): 28 s on 4 vCPUs (AMD EPYC).", "Together these used 2.7 vCPU-hours."]}}